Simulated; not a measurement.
{"formula": "NdPdSb2", "space_group": "P4/nmm", "property": "electric field gradients and quadrupole couplings", "method": {"name": "r²SCAN", "program": "our DFT code", "known_error": "In our tests on 74 crystals, 83 quadrupole couplings of various elements lay typically 10% from the measured ones, and within 25% four times in five, though small ones can be far off."}, "notes": ["The gradients are for atoms at rest. Vzz is the tensor's principal value of largest size. A coupling is the size of eQVzz/h, for the isotope's tabulated quadrupole moment Q (Stone, IAEA, INDC(NDS)-0833, 2021). A site's number counts its element's sites in the structure's order.", "Spin–orbit coupling is left out, which can move the gradients at and beside Sb. In our tests it moved some heavy elements' by next to nothing, and Bi's in Bi₂Se₃ by over half.", "The gradient at Pd is what is left of large parts that cancel. In our repeats of gradients over 0.3 × 10²¹ V/m² that passed our other checks, our DFT code's and VASP's sizes differed by over a quarter at 3 of 36 sites of Pd and 12 of 55 of Pt.", "In our tests on five metals of lanthanides with 4f in the core, each relaxed in both codes, our DFT code's and VASP's gradients at atoms other than the lanthanide and Pt differed by up to a quarter, and small ones and their asymmetries by more.", "Any hyperfine field from the 4f moments of Nd is left out.", "The remaining notes are on the crystal's structure and ground state.", "Nd is calculated as trivalent, with its 4f electrons held in the core, so their moment and levels are left out. Its PAW file is pslibrary's, regenerated with an added f projector that was set by agreement with VASP.", "The ground state's values with spin–orbit coupling are our DFT code's without it, plus the changes that VASP finds in r²SCAN, since our DFT code can't add it with our PAW files that hold 4f electrons in the core."], "caution": "Some of these results are doubtful; see the notes after them.", "values": {"sites": {"Nd": {"Vzz_1e21_V_per_m2": null}, "Pd": {"Vzz_1e21_V_per_m2": 3.02, "asymmetry": 0.0, "isotope": "105Pd", "quadrupole_coupling_size_MHz": 48.2, "highest_NQR_line_MHz": 14.5}, "Sb1": {"Vzz_1e21_V_per_m2": -35.7, "asymmetry": 0.0, "Vzz_axis": "along c", "isotope": "121Sb", "quadrupole_coupling_size_MHz": 469, "highest_NQR_line_MHz": 141}, "Sb2": {"Vzz_1e21_V_per_m2": 9.82, "asymmetry": 0.0, "Vzz_axis": "along c", "isotope": "121Sb", "quadrupole_coupling_size_MHz": 129, "highest_NQR_line_MHz": 38.7}}}, "structure": {"origin_choice": 2, "cell": {"a": 4.476, "c": 9.943}, "sites": [["Nd", "2c", 0.25, 0.25, 0.2495], ["Pd", "2a", 0.75, 0.25, 0], ["Sb", "2b", 0.75, 0.25, 0.5], ["Sb", "2c", 0.25, 0.25, 0.8507]], "relaxed_in": "r²SCAN", "starting_structure": "a calculated one from the Materials Project"}, "ground_state": {"method": "r²SCAN", "program": "our DFT code", "energy_above_hull_meV_per_atom": 18, "magnetic_order_without_4f_moments": "none"}, "notes_on_the_results": {"notes": ["In 10²¹ V/m², Vzz comes out as −2.81 (asymmetry 0.00) at Nd. That isn't given as a value, since the 4f electrons are frozen as a round shell, which leaves out their own gradient.", "By Löwdin's projections, Sb1's p orbital along the axis of Vzz holds 1.37 electrons, and the two across it 1.01 each on average; Sb2's p orbital along the axis of Vzz holds 1.15 electrons, and the two across it 1.22 each on average. These counts move charge from anions to cations, so they compare only between sites with like neighbours, and to about 0.03 electron. In our tests such counts followed large changes of a gradient, but not always those of about 10%.", "At Pd, a coarser mesh of k-points may change the gradient by up to a quarter, or by 0.04 × 10²¹ V/m² where it is small."]}, "run_times": {"this_property": ["Our DFT code, r²SCAN single point with electric field gradients (8 atoms, 1,944 k-points): 18 s on 16 vCPUs (AMD EPYC).", "Our DFT code, r²SCAN single point with electric field gradients (8 atoms, 968 k-points): 37 s on 4 vCPUs (AMD EPYC).", "Our DFT code, r²SCAN single point (8 atoms, 432 k-points): 29 s on 4 vCPUs (AMD EPYC).", "Together these used 9.2 vCPU-minutes."]}}